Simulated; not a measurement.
{"formula": "ErPt2Sn", "space_group": "P6_3/mmc", "property": "optical response and colour of a metal", "method": {"name": "r²SCAN", "program": "our DFT code", "known_error": "In our tests on 21 metals, its reflectance near 633 nm missed the measured one by 4 percentage points in the median, but by 19 to 28 in copper, TiN and AuAl₂, and in an earlier test by 38 in VN."}, "notes": ["The spectrum is that of independent particles, without local fields or spin–orbit coupling. The free electrons' damping isn't calculated, but taken as 0.1 eV. The transitions between bands are smeared by 0.1 eV, and their lifetimes, which would smooth peaks and dips, are left out.", "A reflectance is a flat surface's at normal incidence, and the colour is that of its mirror reflection in daylight. They and ε are means over polarisations. The film is free-standing and has that mean ε, and the sunlight is AM1.5G. The sphere is far smaller than the wavelength, and a value for a range is a mean over photon energy. The dip is the lowest clear local minimum from 390 to 750 nm, and its place is only rough.", "The 4f electrons of Er are held in the core, so every transition from or to them is missing.", "The lowest plasmon is taken as the first energy at which ε₁ rises through zero with an ε₂ under 2, or under 5 if that zero is sharp. The strongest peak of energy loss can lie far higher. Over 8 eV ε₁ often grazes zero, so the plasmon can be many eV wide, and another zero could have counted. Its energy hasn't been tested against measurement.", "The remaining notes are on the crystal's structure and ground state.", "Er is calculated as trivalent, with its 4f electrons held in the core, so their moment and levels are left out. Its PAW file is pslibrary's, regenerated with an added f projector that was set by agreement with VASP.", "The ground state's values with spin–orbit coupling are our DFT code's without it, plus the changes that VASP finds in r²SCAN, since our DFT code can't add it with our PAW files that hold 4f electrons in the core."], "structure": {"cell": {"a": 4.506, "c": 9.004}, "sites": [["Er", "2c", "1/3", "2/3", 0.25], ["Pt", "4f", "1/3", "2/3", 0.5893], ["Sn", "2a", 0, 0, 0]], "relaxed_in": "r²SCAN", "starting_structure": "a measured one from the Crystallography Open Database"}, "values": {"unscreened_plasma_energy_of_free_electrons_eV": 4.85, "least_unscreened_plasma_energy_over_polarisations_eV": 3.21, "polarisation_of_plasmon_and_onset": "across c", "lowest_plasmon_eV": 13.71, "interband_onset_eV": null, "reflectance_percent": {"450 nm": 32, "550 nm": 43, "633 nm": 55, "650 nm": 56}, "permittivity_at_633_nm": {"ε1": -4.0, "ε2": 12}, "dip_in_reflectance": {"wavelength_nm": 460, "reflectance_percent": 32}, "interband_ε2": {"0.5 eV": 40, "0.75 eV": 19, "1 eV": 31, "1.25 eV": 32, "1.5 eV": 15, "2 eV": 11, "3 eV": 9.8, "5 eV": 8.7}, "plasmonic_quality_−ε1/ε2_at_633_nm": 0.33, "colour_CIELAB": {"L*": 72, "a*": 7, "b*": 14, "C*": 15}, "sunlight_absorbed_by_an_opaque_piece_percent": 43, "daylight_through_a_10_nm_film_percent": 43, "width_of_hyperbolic_range_eV": 0.0, "absorption_of_a_small_sphere_in_water_um2_per_um3": {"400 to 700 nm": 22, "700 to 1350 nm": 5.7}, "mean_interband_ε2_from_800_to_2500_nm": 26}, "ground_state": {"method": "r²SCAN", "program": "our DFT code", "energy_above_hull_meV_per_atom": 0, "magnetic_order_without_4f_moments": "none"}, "notes_on_the_results": {"notes": ["The free electrons' plasma energy is 4.85 eV (5.5 across c and 3.2 along c). The plasmon is given for light polarised across c, where the crystal conducts best. That polarisation's ε₁ first rises through zero at 2.32 eV, but with an ε₂ of 8.2 that is too damped to count as a plasmon. The lowest zero that is sharp, or has little loss, is the plasmon at 13.71 eV.", "Up to 8 eV, the mean ε₂ of the transitions between bands has local peaks of 36 at 1.1 eV and 11 at 3.2 eV. For light polarised across c, the ε₂ of the transitions between bands is already over 1 at 0.3 eV, the lowest energy that is looked at, so no onset is given. A clear window, in which it stays under 1 just above the plasmon, is looked for only where the plasmon lies under 5 eV.", "Between 0.5 and 5 eV, a small sphere of it in water absorbs with its most prominent peak at 2.36 eV, where its cross-section for each volume is 26 μm² per μm³ and ε is −1.1 + 8.3i for the polarisation that absorbs most. By 5 eV that cross-section has risen further, to 43. The sphere's plasmon needs ε₁ near −3.5 and a small ε₂.", "From 5.69 eV to 6.84 eV, ε₁ is negative for one polarisation and positive for another, and that is the widest of several such stretches. But to count as hyperbolic it has to be larger in size than ε₂ in both, and no such range is 0.05 eV wide. Within that stretch it comes nearest at 6.19 eV, where ε is −2.2 + 7.6i across c and 2.1 + 7.3i along c."]}, "run_times": {"this_property": ["Our DFT code, r²SCAN single point with independent-particle optics (8 atoms, 500 k-points, 76 empty bands): 16 min on 4 vCPUs (AMD EPYC)."]}}